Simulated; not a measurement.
{"property": "hyperfine couplings of a paramagnetic defect, as ESR and ENDOR would see them", "host": "polar orthorhombic HfO₂", "formula": "HfO2", "defect": "Al on a site of Hf next to an interstitial H", "symbol": "Al_Hf–H_i", "charge": 1, "spin_S": "1/2", "method": "Every coupling is calculated by DFT, and not measured, in the plane-wave PAW program VASP 6.6.1 (a patched build), with the tensors as in Szász, Hornos, Marsman and Gali (Phys. Rev. B 88, 075202). Each is under its method's name: the screened hybrid HSE06; DD-PBE0, an unscreened hybrid with a share of 1/ε∞ = 0.212 of exact exchange (with ε∞ from r²SCAN in our DFT code); the meta-GGA r²SCAN; or the GGA PBEsol. With less exact exchange a trapped carrier tends to spread further. The cell has 144 sites, on r²SCAN's lattice from our DFT code, with the Γ point alone, a cutoff of 400 eV and the PAW files Al_GW, H, Hf_sv and O. The starting structure and the spin came from an earlier search over sites, shapes and spins, in r²SCAN and HSE06 in our DFT code. HSE06 relaxed it at that spin, aiming at forces under 0.05 eV/Å. Each method was then made self-consistent at that one structure and spin, from HSE06's orbitals. The contact term includes VASP's perturbative term for the core's polarisation at O, which VASP finds with a GGA's potential in every method. It leaves out the frozen core's polarisation at Al and Hf. No quadrupole coupling is given for Hf, as the field gradient there depends too much on the PAW file or on spin–orbit coupling. The calculation is scalar-relativistic, with no spin–orbit coupling, and so has no g shift and no orbital term. It has no vibrations either. Nuclear spins, moments and abundances are from EasySpin's table, after Stone (IAEA INDC(NDS)-0658 and 0650).", "lab_check": "For nuclei other than transition-metal guests' own, the method passed its check against 73 measured couplings of 45 centres: HSE06's median error in a coupling's size was 7%, with 65 within 30%. DD-PBE0's was 7%, r²SCAN's 10% and PBEsol's 19%. HSE06's median error in 16 measured quadrupole couplings' sizes was 8%, and 58 of 71 centres had the point group of their source's model. Signs weren't checked, and many of the measured values were read from abstracts or from others' tables. Another 8 measured centres have no finished calculation.", "known_error": "In tests in HSE06 on a few centres, the largest coupling of the atom with the most spin changed by up to 7% in a cell twice as large (5 centres, in SiC, AlN, Si₃N₄ and HfO₂), by up to 3% with a higher cutoff and finer grids (9 centres), and by under 1% when relaxed further (10). In the first two of those tests, weaker couplings changed by up to 11% and 6%. All of those were at the Γ point. For five more centres in smaller cells of InGaZnO₄, In₂O₃ and ZnO, three of them at a mean-value point, the higher cutoff and finer grids changed none by over 4%. In narrower gaps the spin reaches further, and the errors are larger: for Se⁺ in Si, in PBEsol, 512 sites on a mesh changed the nearest Si's coupling by about 20%, and a weaker one by over a factor of two. Each PAW file was tested on a few small radicals or free ions, against all-electron X2C in PySCF in the same functional, with the coupling's operator by our own code. Each isotope below has VASP's error in a for the worst test with s-like spin, and for the worst with pure p or d spin, whose a comes from polarisation alone, where there was such a test. Those errors are percentages of the all-electron HSE06 value, and a positive one lies on the side away from zero. With p or d spin, much of r²SCAN's and PBEsol's difference from HSE06 in a is this error in the core's treatment, so b and the atoms' spins compare the functionals more fairly. The field gradients weren't tested in that way. Quadrupole couplings of B, Zn, Ga, Ge and In may be somewhat off. Searching 61 defects again, with three times the random moves, found a lower state at 7 of their 183 stable charges (4%).", "definitions": "Couplings are for H = S·A·I, with the state's whole spin S, and include the sign of the isotope's magnetic moment. The isotropic part a is the contact term. The axial part b is half of the dipolar principal value of largest size, so an axial tensor has a + 2b along its axis and a − b across it. At g = 2, 28.0 MHz splits a line by 1 mT. Vzz is the electric field gradient's principal value of largest size, and η is |Vxx − Vyy|/|Vzz|. In the methods other than HSE06, b and Vzz are from the principal values whose axes lie nearest to HSE06's. An atom's spin is the net spin, in electrons, of all the space that is nearer to it than to any other atom, so a vacancy's is shared among its neighbours. The parts by angular momentum are those within its PAW sphere, which misses much of a diffuse orbital and can take in some of a neighbour's. Places are in Å from the defect's middle. They and the axes are in the Cartesian frame of the primitive cell below. A small v is a vacancy.", "notes": ["The search met a lower state, at this charge or another, in which the host had rearranged further or another defect had formed. That state wasn't taken as a start.", "The quadrupole coupling of Al may be somewhat too small, through its PAW file.", "In the search for starts this host's cell held electrons even around isovalent Zr, so a weakly held electron may be partly the host's own."], "structure_in_HSE06": {"in_words": "One Al lies 0.42 Å from a 7-fold site of Hf, with 5 O at 1.85 to 1.97 Å and 1 H at 2.12 Å. One H lies between the sites, with 1 O at 0.98 Å. Those two atoms are 2.12 Å apart.", "atoms_as_element_x_y_z_spin": ["Al -0.70 0.35 0.72 0.00", "H 0.70 -0.35 -0.72 0.00", "O 0.15 -1.06 -0.32 0.02", "O 1.23 1.29 -1.03 0.00", "O -1.11 -0.79 2.11 0.01", "O 0.76 1.18 1.53 0.00", "O -1.79 1.56 1.67 0.00", "O -1.45 1.38 -0.79 0.02", "O 2.94 -0.78 -0.38 0.00", "Hf 2.52 0.25 -2.24 0.00", "O -2.58 -0.83 -0.37 0.63", "O 1.54 -1.44 -2.85 0.00", "Hf -0.22 -2.45 -2.20 0.00", "Hf 2.17 -2.45 0.44 0.00", "O -1.10 -0.79 -2.92 0.00", "O -4.79 -1.42 -0.36 0.32"]}, "spin_on_all_atoms_by_element": {"HSE06": {"Al": 0.0, "H": 0.0, "Hf": -0.03, "O": 1.03}, "DD-PBE0": {"Al": 0.0, "H": 0.0, "Hf": -0.03, "O": 1.03}, "r²SCAN": {"Al": 0.0, "H": 0.0, "Hf": -0.03, "O": 1.03}, "PBEsol": {"Al": 0.0, "H": 0.0, "Hf": -0.02, "O": 1.02}}, "isotopes": {"²⁷Al": {"I": "5/2", "γ/2π_MHz/T": 11.103, "Q_barn": 0.1466, "natural_abundance_percent": 100.0, "tests_on_radicals": {"with s-like spin": {"all_electron_a_in_HSE06_MHz": 640, "VASP's_error_percent": {"HSE06": -1, "r²SCAN": -5, "PBEsol": 0}}, "with pure p spin": {"all_electron_a_in_HSE06_MHz": -118, "VASP's_error_percent": {"HSE06": 4, "r²SCAN": 11, "PBEsol": -4}}, "VASP's_error_in_b_in_HSE06_percent": 0}}, "¹H": {"I": "1/2", "γ/2π_MHz/T": 42.577, "natural_abundance_percent": 99.9885, "tests_on_radicals": {"with s-like spin": {"all_electron_a_in_HSE06_MHz": 1440, "VASP's_error_percent": {"HSE06": 0, "r²SCAN": 1, "PBEsol": 0}}}}, "¹⁷O": {"I": "5/2", "γ/2π_MHz/T": -5.774, "Q_barn": -0.0256, "natural_abundance_percent": 0.038, "tests_on_radicals": {"with s-like spin": {"all_electron_a_in_HSE06_MHz": -275, "VASP's_error_percent": {"HSE06": 3, "r²SCAN": 15, "PBEsol": 6}}, "with pure p spin": {"all_electron_a_in_HSE06_MHz": -58.8, "VASP's_error_percent": {"HSE06": 5, "r²SCAN": 69, "PBEsol": 19}}, "VASP's_error_in_b_in_HSE06_percent": 2}}, "¹⁷⁷Hf": {"I": "7/2", "γ/2π_MHz/T": 1.728, "Q_barn": 3.37, "natural_abundance_percent": 18.6, "tests_on_radicals": {"with pure d spin": "none", "with s-like spin": {"all_electron_a_in_HSE06_MHz": 511, "VASP's_error_percent": {"HSE06": 10, "r²SCAN": 10, "PBEsol": 12}}, "VASP's_error_in_b_in_HSE06_percent": -7}}}, "about_the_shells": "No symmetry was imposed on the runs. The approximate point group has those of the crystal's operations that keep the nearby atoms within 0.07 Å (0.2 Å in a flexible network, if its bonds match), and the main spins and their couplings within 15%, in HSE06 or on a mesh if one was run. Spins and tensors are averaged over it, since the supercell and its k-point often have less symmetry than the defect. Where they split like nuclei by more than that, the group found is too low. A shell is the nuclei of one element that lie about as far from the defect's middle and whose principal values match within about 5% of the largest, by symmetry or by chance. Its values are their mean, and its place, neighbours and axis are those of one of them. Only the defect's own atoms, those with the most spin and the most strongly coupled are given, and none that lies nearly as close to the defect's image in the next cell. The values are for one frozen structure, whose spin can be gathered on fewer atoms than ESR finds. A real centre that hops or tunnels between like distortions shows their average, and one on another of the host's sites may differ.", "approximate_point_group": "C1", "shells": [{"nucleus": "²⁷Al", "count": 1, "role": "the defect's own", "place_Å": "-0.70 0.35 0.72", "from_the_nearest_atom_with_the_most_spin_Å": 2.47, "neighbours": "5 O at 1.85 to 1.97 Å and 1 H at 2.12 Å", "spin_on_each_atom": {"HSE06": 0.0, "DD-PBE0": 0.0, "r²SCAN": -0.001, "PBEsol": 0.0}, "spin_in_its_sphere_in_HSE06": {"s": -0.001, "p": -0.001}, "isotropic_a_MHz": {"HSE06": -8.37, "DD-PBE0": -8.11, "r²SCAN": -7.7, "PBEsol": -5.67}, "axial_b_MHz": {"HSE06": 0.8, "DD-PBE0": 0.78, "r²SCAN": 0.69, "PBEsol": 0.65}, "principal_values_in_HSE06_MHz": [-9.19, -9.14, -6.76], "axis_of_b_in_HSE06": "0.81 0.46 0.36", "quadrupole_coupling_eQVzz/h_MHz": {"HSE06": 5.51, "DD-PBE0": 5.48, "r²SCAN": 5.23, "PBEsol": 5.32}, "η_in_HSE06": 0.1}, {"nucleus": "¹H", "count": 1, "role": "the defect's own", "place_Å": "0.70 -0.35 -0.72", "from_the_nearest_atom_with_the_most_spin_Å": 3.33, "neighbours": "1 O at 0.98 Å and 1 Hf at 2.45 Å", "spin_on_each_atom": {"HSE06": 0.002, "DD-PBE0": 0.002, "r²SCAN": 0.002, "PBEsol": 0.002}, "isotropic_a_MHz": {"HSE06": 0.29, "DD-PBE0": 0.33, "r²SCAN": 0.01, "PBEsol": 0.17}, "axial_b_MHz": {"HSE06": 1.94, "DD-PBE0": 1.92, "r²SCAN": 1.95, "PBEsol": 1.92}, "principal_values_in_HSE06_MHz": [4.17, -3.0, -0.3], "axis_of_b_in_HSE06": "0.88 0.42 -0.24"}, {"nucleus": "¹⁷O", "count": 1, "role": "the one with the most spin in HSE06", "place_Å": "-2.58 -0.83 -0.37", "neighbours": "2 Hf at 2.04 to 2.13 Å and 1 O at 2.29 Å", "spin_on_each_atom": {"HSE06": 0.629, "DD-PBE0": 0.612, "r²SCAN": 0.57, "PBEsol": 0.492}, "spin_in_its_sphere_in_HSE06": {"s": 0.01, "p": 0.53}, "isotropic_a_MHz": {"HSE06": -44.3, "DD-PBE0": -40.6, "r²SCAN": -74.6, "PBEsol": -23.3}, "core's_part_of_a_in_HSE06_MHz": 85.3, "axial_b_MHz": {"HSE06": -99.3, "DD-PBE0": -96.8, "r²SCAN": -90.6, "PBEsol": -76.0}, "principal_values_in_HSE06_MHz": [-243, 55.8, 54.2], "axis_of_b_in_HSE06": "1.00 -0.01 -0.03", "quadrupole_coupling_eQVzz/h_MHz": {"HSE06": -10.7, "DD-PBE0": -10.4, "r²SCAN": -9.46, "PBEsol": -7.79}, "η_in_HSE06": 0.27}, {"nucleus": "¹⁷O", "count": 1, "place_Å": "-4.79 -1.42 -0.36", "from_the_nearest_atom_with_the_most_spin_Å": 2.29, "neighbours": "3 Hf at 2.08 to 2.20 Å and 1 O at 2.29 Å", "spin_on_each_atom": {"HSE06": 0.321, "DD-PBE0": 0.327, "r²SCAN": 0.329, "PBEsol": 0.327}, "spin_in_its_sphere_in_HSE06": {"s": 0.009, "p": 0.279}, "isotropic_a_MHz": {"HSE06": -52.0, "DD-PBE0": -48.8, "r²SCAN": -64.6, "PBEsol": -33.5}, "core's_part_of_a_in_HSE06_MHz": 45.5, "axial_b_MHz": {"HSE06": -53.0, "DD-PBE0": -53.8, "r²SCAN": -53.7, "PBEsol": -51.1}, "principal_values_in_HSE06_MHz": [-158, 1.59, 0.49], "axis_of_b_in_HSE06": "0.90 0.41 -0.15", "quadrupole_coupling_eQVzz/h_MHz": {"HSE06": -4.17, "DD-PBE0": -4.29, "r²SCAN": -4.24, "PBEsol": -4.1}, "η_in_HSE06": 0.17}, {"nucleus": "¹⁷⁷Hf", "count": 1, "place_Å": "-3.16 -2.60 0.44", "from_the_nearest_atom_with_the_most_spin_Å": 2.04, "neighbours": "7 O at 2.04 to 2.23 Å", "spin_on_each_atom": {"HSE06": -0.018, "DD-PBE0": -0.017, "r²SCAN": -0.016, "PBEsol": -0.011}, "spin_in_its_sphere_in_HSE06": {"s": -0.001, "p": -0.001, "d": -0.017}, "isotropic_a_MHz": {"HSE06": -26.0, "DD-PBE0": -24.9, "r²SCAN": -24.3, "PBEsol": -19.8}, "axial_b_MHz": {"HSE06": 0.65, "DD-PBE0": 0.61, "r²SCAN": 0.55, "PBEsol": 0.28}, "principal_values_in_HSE06_MHz": [-27.0, -26.2, -24.7], "axis_of_b_in_HSE06": "-0.09 0.67 0.73"}, {"nucleus": "¹⁷O", "count": 1, "place_Å": "0.15 -1.06 -0.32", "from_the_nearest_atom_with_the_most_spin_Å": 2.73, "neighbours": "1 H at 0.98 Å, 1 Al at 1.94 Å and 2 Hf at 2.37 to 2.57 Å", "spin_on_each_atom": {"HSE06": 0.019, "DD-PBE0": 0.02, "r²SCAN": 0.023, "PBEsol": 0.027}, "spin_in_its_sphere_in_HSE06": {"s": 0.001, "p": 0.018}, "isotropic_a_MHz": {"HSE06": -6.88, "DD-PBE0": -6.54, "r²SCAN": -7.53, "PBEsol": -4.66}, "core's_part_of_a_in_HSE06_MHz": 3.02, "axial_b_MHz": {"HSE06": -3.98, "DD-PBE0": -4.05, "r²SCAN": -4.62, "PBEsol": -4.96}, "principal_values_in_HSE06_MHz": [-14.8, -2.94, -2.86], "axis_of_b_in_HSE06": "0.97 -0.17 0.15", "quadrupole_coupling_eQVzz/h_MHz": {"HSE06": -4.84, "DD-PBE0": -4.82, "r²SCAN": -4.9, "PBEsol": -4.3}, "η_in_HSE06": 0.89}, {"nucleus": "¹⁷⁷Hf", "count": 1, "place_Å": "-2.81 0.24 -2.19", "from_the_nearest_atom_with_the_most_spin_Å": 2.13, "neighbours": "7 O at 2.05 to 2.26 Å", "spin_on_each_atom": {"HSE06": -0.008, "DD-PBE0": -0.007, "r²SCAN": -0.007, "PBEsol": -0.006}, "spin_in_its_sphere_in_HSE06": {"d": -0.008}, "isotropic_a_MHz": {"HSE06": -13.6, "DD-PBE0": -13.0, "r²SCAN": -13.2, "PBEsol": -10.7}, "axial_b_MHz": {"HSE06": -0.38, "DD-PBE0": -0.35, "r²SCAN": -0.3, "PBEsol": -0.14}, "principal_values_in_HSE06_MHz": [-14.4, -13.5, -13.0], "axis_of_b_in_HSE06": "0.53 -0.58 0.62"}, {"nucleus": "¹⁷⁷Hf", "count": 1, "place_Å": "-5.77 0.27 0.39", "from_the_nearest_atom_with_the_most_spin_Å": 3.46, "neighbours": "7 O at 2.08 to 2.28 Å", "spin_on_each_atom": {"HSE06": -0.003, "DD-PBE0": -0.003, "r²SCAN": -0.004, "PBEsol": -0.002}, "spin_in_its_sphere_in_HSE06": {"d": -0.003}, "isotropic_a_MHz": {"HSE06": -10.0, "DD-PBE0": -9.98, "r²SCAN": -11.3, "PBEsol": -9.93}, "axial_b_MHz": {"HSE06": -0.3, "DD-PBE0": -0.3, "r²SCAN": -0.29, "PBEsol": -0.24}, "principal_values_in_HSE06_MHz": [-10.6, -9.97, -9.5], "axis_of_b_in_HSE06": "-0.63 0.66 0.41"}], "agreement_between_methods": {"about": "Each is against HSE06. The overlap is 1 − Σ|s − s′|/Σ(|s| + |s′|) over all atoms, and is 1 where their spins are the same. The counts and the mean are over the shells above that have a principal value of 5 MHz or more in HSE06, and the mean is of the changes' sizes, in the principal value whose axis lies nearest to that of HSE06's largest. DD-PBE0 has nearly HSE06's share of exact exchange in this host, so their agreement is little test.", "DD-PBE0": {"overlap_of_the_atoms'_spins": 0.98, "shells_with_the_same_sign_of_a": "7 of 7", "same_strongest_shell": true, "mean_change_in_the_largest_principal_value_percent": 3}, "r²SCAN": {"overlap_of_the_atoms'_spins": 0.94, "shells_with_the_same_sign_of_a": "7 of 7", "same_strongest_shell": true, "mean_change_in_the_largest_principal_value_percent": 8}, "PBEsol": {"overlap_of_the_atoms'_spins": 0.87, "shells_with_the_same_sign_of_a": "7 of 7", "same_strongest_shell": true, "mean_change_in_the_largest_principal_value_percent": 18}}, "host_crystal": {"space_group": "Pca2_1", "primitive_cell_Å": ["0.0000 5.0301 0.0000", "0.0000 0.0000 5.0588", "5.2461 0.0000 0.0000"], "supercell_matrix": [[-2, 1, -1], [1, -2, -1], [-1, -2, 1]], "nearest_image_Å": 12.4}, "run_times": ["a rough start in PBEsol or PBEsol+U, an HSE06 relaxation, and the couplings in HSE06 and then in the three other methods, in VASP (145 atoms): 8,919 s on 16 vCPUs (AMD EPYC)."]}